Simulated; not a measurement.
{"formula": "Y2Pd3Al", "space_group": "P6_3/mmc", "property": "optical response and colour of a metal", "method": {"name": "r²SCAN", "program": "dft", "known_error": "In our tests on 21 metals, its reflectance near 633 nm missed the measured one by 4 percentage points in the median, but by 19 to 28 in copper, TiN and AuAl₂, and in an earlier test by 38 in VN."}, "notes": ["The spectrum is that of independent particles, without local fields or spin–orbit coupling. The free electrons' damping isn't calculated, but taken as 0.1 eV. The transitions between bands are smeared by 0.1 eV, and their lifetimes, which would smooth peaks and dips, are left out.", "A reflectance is a flat surface's at normal incidence, and the colour is that of its mirror reflection in daylight. They and ε are means over polarisations. The film is free-standing and has that mean ε, and the sunlight is AM1.5G. The sphere is far smaller than the wavelength, and a value for a range is a mean over photon energy.", "The lowest plasmon is taken as the first energy at which ε₁ rises through zero with an ε₂ under 2, or under 5 if that zero is sharp. The strongest peak of energy loss can lie far higher."], "structure": {"cell": {"a": 5.583, "c": 8.309}, "sites": [["Y", "4f", "1/3", "2/3", 0.0566], ["Pd", "6h", 0.8326, 0.6652, 0.25], ["Al", "2a", 0, 0, 0]], "relaxed_in": "r²SCAN", "starting_structure": "a calculated one from the Alexandria database"}, "values": {"unscreened_plasma_energy_of_free_electrons_eV": 3.66, "least_unscreened_plasma_energy_over_polarisations_eV": 2.97, "polarisation_of_plasmon_and_onset": "along c", "lowest_plasmon_eV": 6.7, "interband_onset_eV": null, "reflectance_percent": {"450 nm": 56, "550 nm": 59, "633 nm": 60, "650 nm": 59}, "permittivity_at_633_nm": {"ε1": -4.9, "ε2": 22}, "interband_ε2": {"0.5 eV": 47, "0.75 eV": 30, "1 eV": 32, "1.25 eV": 32, "1.5 eV": 27, "2 eV": 21, "3 eV": 9.7, "5 eV": 6.9}, "plasmonic_quality_−ε1/ε2_at_633_nm": 0.22, "colour_CIELAB": {"L*": 81, "a*": 1, "b*": 3, "C*": 3}, "sunlight_absorbed_by_an_opaque_piece_percent": 39, "daylight_through_a_10_nm_film_percent": 25, "width_of_hyperbolic_range_eV": 0.0, "absorption_of_a_small_sphere_in_water_um2_per_um3": {"400 to 700 nm": 19, "700 to 1350 nm": 4.7}, "mean_interband_ε2_from_800_to_2500_nm": 32}, "ground_state": {"method": "r²SCAN", "program": "dft", "energy_above_hull_meV_per_atom": 49, "magnetic_order": "none"}, "notes_on_the_results": {"notes": ["The free electrons' plasma energy is 3.66 eV (3.0 across c and 4.7 along c). The plasmon is given for light polarised along c, where the crystal conducts best. That polarisation's ε₁ first rises through zero at 3.65 eV, but with an ε₂ of 8.2 that is too damped to count as a plasmon. The lowest zero that is sharp, or has little loss, is the plasmon at 6.70 eV. By axis, the lowest plasmons are: none under 8 eV (a zero at 0.69 eV is too damped) across c and 6.70 eV (a zero at 3.65 eV is too damped) along c.", "Up to 8 eV, the mean ε₂ of the transitions between bands has a local peak of 5.1 at 7.0 eV. For light polarised along c, the ε₂ of the transitions between bands is already over 1 at 0.3 eV, the lowest energy that is looked at, so no onset is given. A clear window, in which it stays under 1 just above the plasmon, is looked for only where the plasmon lies under 5 eV.", "At 633 nm, depending on the polarisation, it reflects 62% across c and 56% along c, a contrast of 6 points.", "Between 0.5 and 5 eV, a small sphere of it in water absorbs with its most prominent peak at 3.51 eV, where its cross-section for each volume is 51 μm² per μm³ and ε is −2.1 + 6.3i for the polarisation that absorbs most. By 5 eV that cross-section has risen further, to 70. The sphere's plasmon needs ε₁ near −3.5 and a small ε₂.", "From 0.69 eV to 1.31 eV, ε₁ is negative for one polarisation and positive for another, and that is the widest of several such stretches. But to count as hyperbolic it has to be larger in size than ε₂ in both, and no such range is 0.05 eV wide. Within that stretch it comes nearest at 0.92 eV, where ε is 16 + 33i across c and −34 + 31i along c."]}, "run_times": {"this_property": ["r²SCAN single point with independent-particle optics (12 atoms, 384 k-points, 200 bands, k·p interpolation between the k-points): 3.0 min on 4 vCPUs (AMD EPYC)."]}}